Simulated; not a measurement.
{"material": "amorphous Sc₂Ti₂O₇ on AlGaAs₂", "family": "amorphous insulators on silicon, germanium and other cubic channels", "design": {"channel": "AlGaAs2", "host": "Ti", "guest": "Sc", "share": 0.5, "nitrogen": 0}, "what": "one periodic stack of amorphous Sc₂Ti₂O₇ and AlGaAs₂(001), with two interfaces", "formula": "Al24Ga24Sc24Ti24As40O96", "method": "A stack is periodic, with two abrupt interfaces on AlGaAs₂(001), and has no native oxide, interlayer, hydrogen or fixed charge. Both of the channel's faces end in Al and Ga. The insulator has just enough extra anions to take the electrons of the faces' cut bonds. The channel is an unstrained, ordered cell of eight atoms, and not a random alloy. The insulator was melted and quenched between the faces by the learned potential PET-MAD, with every mass set to 25 u, under restraints that keep the channel whole, its back bonds free of anions, the anions apart and the film unpolarised. Then r²SCAN relaxed it for up to about eight steps at one k-point, with the channel's inner planes held, and lined up the two sides by the potentials at their atoms. The insulator's edges are medians over 6 cells of the glass alone, which PET-MAD quenched and r²SCAN relaxed. They are from PBE0 with 1/ε∞ of exact exchange, in one snapshot of PET-MAD's zero-point and 300 K vibrations. The channel's edges are HSE06's at r²SCAN's lattice, with the valence edge raised as spin–orbit coupling raises r²SCAN's. The code is our DFT code, but for the channel's lattice and spin–orbit shift and the glass's ε∞, which are VASP's.", "check_against_measurements": {"summary": "This method failed its check, against internal photoemission from one group on 12 channels and photoemission from seven groups on silicon. Between channels, a change in the insulator's conduction edge over the channel's valence edge was 0.68 eV off (root mean square), where 0.5 was allowed and predicting no change gives 0.70. A change of insulator was 0.69 eV off for electrons, against 0.64, and 0.87 for holes, against 0.92. Without silica, both were about twice as far off as predicting no change. Against internal photoemission, the conduction edges of insulators other than silica lay 0.5 eV too low on silicon, on average, and 0.5 eV too high on germanium. Barriers for holes were 0.7 eV too high on average, and Al₂O₃'s and HfO₂'s on silicon 0.9 to 2.3 eV too high. Nine of the alloy channels weren't compared, SiGe among them. The channel's gap, which the barrier for electrons subtracts, is unchecked, as are the density, the permittivity and the bonds.", "properties": {}}, "caveats": ["The potential feels no long-range field, and it sets where the ions near the interface end up, and so the interface's dipole. Melting eight pairs again in r²SCAN moved their mean barriers by up to 0.7 eV, and the standard errors leave that out.", "A stack has a gap if r²SCAN gives it over 0.3 eV at its one k-point. The others are averaged in, and the mean is unsound if they are the majority.", "By our own rule, a cell is partly crystallised if its cations' strongest Bragg peak is over half a perfect crystal's. Glassy ones have 0.15 to 0.4 of it, and some lie between.", "The hybrid's gaps of these glasses can miss those of real films by about 2 eV either way. Silica's is 9.9 eV against a measured 8.9 (Afanas'ev and Stesmans, 2000)."], "this_stack": {"electron_barrier_ev": 0.395, "hole_barrier_ev": 2.958, "r2scan_gap_at_one_k_point_ev": 1.365}, "mean_of_all_stacks": {"electron_barrier_ev": 0.323, "hole_barrier_ev": 3.029, "percent_with_a_gap": 100.0}, "partly_crystallised": false, "strongest_bragg_peak_of_the_cations": 0.24, "mean_atom_of_the_channel_faces": {"bonds_to_insulator_anions": 2.0, "bonds_to_insulator_cations": 0.188, "bonds_along_the_face": 0.0, "share_with_under_four_bonds": 0.0}, "largest_force_left_ev_angstrom": 0.06, "quench_ps": 13.8, "structure_from_learned_potential": {"lattice_angstrom": [[11.347, 0.0, 0.0], [0.0, 11.347, 0.0], [0.0, 0.0, 30.753]], "sites_fractional": [["Al", 0.988, 0.9834, 0.4584], ["Ga", 0.2883, 0.2766, 0.4619], ["Al", 0.0104, 0.5304, 0.4636], ["Ga", 0.1999, 0.7528, 0.4665], ["Al", 0.5131, 0.0317, 0.4722], ["Ga", 0.7115, 0.2396, 0.4573], ["Al", 0.4954, 0.4933, 0.4689], ["Ga", 0.7878, 0.7634, 0.4638], ["As", 0.129, 0.3814, 0.4218], ["As", 0.3852, 0.1273, 0.416], ["As", 0.1225, 0.8826, 0.4096], ["As", 0.368, 0.6357, 0.4261], ["As", 0.6119, 0.384, 0.4121], ["As", 0.8687, 0.1299, 0.4182], ["As", 0.6261, 0.879, 0.4258], ["As", 0.8774, 0.6258, 0.4112], ["Al", 0.002, 0.2538, 0.3726], ["Ga", 0.2563, 0.0055, 0.3686], ["Al", 0.0002, 0.751, 0.3666], ["Ga", 0.2531, 0.5061, 0.3733], ["Al", 0.4998, 0.2509, 0.3672], ["Ga", 0.7466, 0.9983, 0.3722], ["Al", 0.4994, 0.7531, 0.3755], ["Ga", 0.7492, 0.5004, 0.368], ["As", 0.1246, 0.125, 0.3229], ["As", 0.3754, 0.375, 0.3229], ["As", 0.1246, 0.625, 0.3229], ["As", 0.3754, 0.875, 0.3229], ["As", 0.6246, 0.125, 0.3229], ["As", 0.8754, 0.375, 0.3229], ["As", 0.6246, 0.625, 0.3229], ["As", 0.8754, 0.875, 0.3229], ["Al", 0.0, 0.0, 0.2767], ["Ga", 0.25, 0.25, 0.2767], ["Al", 0.0, 0.5, 0.2767], ["Ga", 0.25, 0.75, 0.2767], ["Al", 0.5, 0.0, 0.2767], ["Ga", 0.75, 0.25, 0.2767], ["Al", 0.5, 0.5, 0.2767], ["Ga", 0.75, 0.75, 0.2767], ["As", 0.1246, 0.375, 0.2306], ["As", 0.3754, 0.125, 0.2306], ["As", 0.1246, 0.875, 0.2306], ["As", 0.3754, 0.625, 0.2306], ["As", 0.6246, 0.375, 0.2306], ["As", 0.8754, 0.125, 0.2306], ["As", 0.6246, 0.875, 0.2306], ["As", 0.8754, 0.625, 0.2306], ["Al", 0.0, 0.25, 0.1845], ["Ga", 0.25, 0.0, 0.1845], ["Al", 0.0, 0.75, 0.1845], ["Ga", 0.25, 0.5, 0.1845], ["Al", 0.5, 0.25, 0.1845], ["Ga", 0.75, 0.0, 0.1845], ["Al", 0.5, 0.75, 0.1845], ["Ga", 0.75, 0.5, 0.1845], ["As", 0.1246, 0.125, 0.1384], ["As", 0.3754, 0.375, 0.1384], ["As", 0.1246, 0.625, 0.1384], ["As", 0.3754, 0.875, 0.1384], ["As", 0.6246, 0.125, 0.1384], ["As", 0.8754, 0.375, 0.1384], ["As", 0.6246, 0.625, 0.1384], ["As", 0.8754, 0.875, 0.1384], ["Al", 0.0032, 0.0008, 0.0903], ["Ga", 0.2525, 0.2474, 0.09], ["Al", 0.0071, 0.4944, 0.092], ["Ga", 0.2562, 0.7421, 0.0913], ["Al", 0.5075, 0.9961, 0.0895], ["Ga", 0.7572, 0.2377, 0.0886], ["Al", 0.5039, 0.4991, 0.0919], ["Ga", 0.7484, 0.7457, 0.0922], ["As", 0.1332, 0.3774, 0.042], ["As", 0.3883, 0.1294, 0.0432], ["As", 0.129, 0.8674, 0.0457], ["As", 0.3929, 0.6291, 0.0432], ["As", 0.6196, 0.3642, 0.046], ["As", 0.8917, 0.118, 0.0367], ["As", 0.6279, 0.8604, 0.0421], ["As", 0.8755, 0.6179, 0.0491], ["Al", 0.9858, 0.2895, 0.9906], ["Ga", 0.273, 0.982, 0.005], ["Al", 0.9939, 0.7464, 0.0023], ["Ga", 0.2928, 0.4829, 0.999], ["Al", 0.4931, 0.2693, 0.9901], ["Ga", 0.7884, 0.9454, 0.9988], ["Al", 0.4861, 0.7677, 0.9868], ["Ga", 0.762, 0.4749, 0.0059], ["Ti", 0.6313, 0.5837, 0.9066], ["O", 0.173, 0.5853, 0.8634], ["O", 0.7022, 0.5042, 0.9476], ["O", 0.1381, 0.1516, 0.751], ["O", 0.5837, 0.8798, 0.7435], ["Ti", 0.106, 0.6732, 0.6434], ["O", 0.4106, 0.6737, 0.8342], ["O", 0.5195, 0.6793, 0.94], ["Sc", 0.2549, 0.292, 0.791], ["O", 0.9617, 0.778, 0.8816], ["Sc", 0.9695, 0.6716, 0.7429], ["O", 0.2771, 0.9883, 0.8615], ["Sc", 0.1511, 0.1887, 0.905], ["O", 0.3407, 0.1807, 0.9021], ["O", 0.4778, 0.8986, 0.6402], ["O", 0.8643, 0.3754, 0.9784], ["O", 0.417, 0.9828, 0.5132], ["O", 0.2574, 0.5671, 0.9489], ["O", 0.9114, 0.8646, 0.4811], ["O", 0.7964, 0.6834, 0.5177], ["Sc", 0.9986, 0.7722, 0.5338], ["Ti", 0.8778, 0.1312, 0.8723], ["Sc", 0.053, 0.134, 0.695], ["Ti", 0.8919, 0.96, 0.7677], ["O", 0.5338, 0.3216, 0.5635], ["O", 0.0568, 0.7202, 0.5926], ["O", 0.813, 0.7666, 0.7193], ["O", 0.7212, 0.3309, 0.5082], ["O", 0.735, 0.5071, 0.5728], ["O", 0.5348, 0.4505, 0.7592], ["O", 0.4974, 0.0261, 0.9003], ["O", 0.4846, 0.9274, 0.823], ["O", 0.1672, 0.7812, 0.6877], ["O", 0.9091, 0.2817, 0.8525], ["O", 0.7242, 0.4888, 0.6645], ["Ti", 0.8698, 0.27, 0.6094], ["O", 0.7471, 0.6933, 0.8927], ["O", 0.4783, 0.4972, 0.8873], ["Sc", 0.4217, 0.1157, 0.8425], ["O", 0.7893, 0.2042, 0.9164], ["Ti", 0.4958, 0.5535, 0.7147], ["O", 0.8329, 0.1812, 0.5574], ["O", 0.759, 0.8645, 0.7985], ["O", 0.5093, 0.5885, 0.5908], ["O", 0.9588, 0.0661, 0.8069], ["O", 0.0086, 0.08, 0.8966], ["Sc", 0.355, 0.6357, 0.9008], ["O", 0.7222, 0.4715, 0.8586], ["O", 0.9134, 0.4688, 0.4999], ["O", 0.398, 0.3851, 0.4895], ["O", 0.4975, 0.0984, 0.7069], ["Ti", 0.5443, 0.953, 0.6912], ["O", 0.1708, 0.8479, 0.5161], ["O", 0.0564, 0.054, 0.5018], ["O", 0.606, 0.5595, 0.5006], ["O", 0.391, 0.8873, 0.9746], ["O", 0.3428, 0.8108, 0.8965], ["Ti", 0.3645, 0.833, 0.8347], ["O", 0.2488, 0.8472, 0.7902], ["O", 0.9618, 0.6463, 0.6728], ["O", 0.3559, 0.8953, 0.7132], ["O", 0.3167, 0.097, 0.7913], ["Sc", 0.2997, 0.8769, 0.6494], ["O", 0.1489, 0.2003, 0.8373], ["O", 0.2955, 0.7044, 0.6236], ["O", 0.3504, 0.2212, 0.6004], ["Ti", 0.7627, 0.4877, 0.5154], ["O", 0.9236, 0.2391, 0.7237], ["Ti", 0.3735, 0.3185, 0.5512], ["Sc", 0.7895, 0.1112, 0.6968], ["Sc", 0.9773, 0.2554, 0.7906], ["O", 0.7446, 0.722, 0.6253], ["O", 0.1465, 0.2518, 0.6533], ["Sc", 0.4846, 0.9592, 0.5745], ["O", 0.1201, 0.0956, 0.5801], ["O", 0.2331, 0.3764, 0.8967], ["O", 0.8791, 0.82, 0.9736], ["Sc", 0.6412, 0.0033, 0.8035], ["Ti", 0.7855, 0.6369, 0.6736], ["O", 0.6149, 0.8416, 0.5648], ["Ti", 0.1482, 0.5381, 0.8067], ["Ti", 0.9038, 0.6925, 0.9224], ["O", 0.0352, 0.6545, 0.9596], ["O", 0.5593, 0.228, 0.9415], ["O", 0.9334, 0.5309, 0.9034], ["O", 0.6166, 0.0743, 0.5794], ["Ti", 0.6847, 0.7571, 0.7533], ["O", 0.7089, 0.2882, 0.6109], ["O", 0.969, 0.8185, 0.7826], ["O", 0.3869, 0.3682, 0.9696], ["O", 0.0901, 0.3925, 0.7898], ["Sc", 0.8329, 0.3823, 0.9068], ["Sc", 0.3194, 0.097, 0.7269], ["O", 0.8193, 0.3608, 0.7778], ["O", 0.696, 0.0019, 0.955], ["Ti", 0.6474, 0.1021, 0.917], ["Sc", 0.8549, 0.7469, 0.8322], ["Sc", 0.4534, 0.4904, 0.8195], ["O", 0.4557, 0.4863, 0.6617], ["O", 0.4085, 0.3134, 0.8384], ["Sc", 0.5396, 0.2543, 0.7458], ["O", 0.2807, 0.2062, 0.5172], ["O", 0.9426, 0.0009, 0.7133], ["Sc", 0.6128, 0.44, 0.615], ["Sc", 0.6481, 0.672, 0.5594], ["O", 0.6199, 0.656, 0.7085], ["O", 0.1422, 0.644, 0.76], ["O", 0.2275, 0.0379, 0.9502], ["O", 0.2187, 0.0448, 0.6711], ["Ti", 0.7961, 0.5036, 0.8042], ["O", 0.3642, 0.2682, 0.7382], ["O", 0.0802, 0.6513, 0.4878], ["O", 0.9267, 0.3791, 0.6604], ["O", 0.5553, 0.1577, 0.7987], ["Ti", 0.233, 0.1302, 0.6185], ["O", 0.0558, 0.3071, 0.9403], ["O", 0.0074, 0.3412, 0.5857], ["O", 0.3058, 0.9818, 0.5922], ["O", 0.9347, 0.5893, 0.8088], ["O", 0.9069, 0.142, 0.6409], ["O", 0.2937, 0.4753, 0.796], ["O", 0.7056, 0.6432, 0.7975], ["Ti", 0.074, 0.3864, 0.6352], ["Sc", 0.7418, 0.8975, 0.6066], ["O", 0.7552, 0.0558, 0.7561], ["Ti", 0.2651, 0.7667, 0.7379], ["O", 0.8934, 0.9095, 0.5732], ["Sc", 0.2299, 0.0168, 0.5286], ["Ti", 0.8218, 0.377, 0.713], ["Sc", 0.9613, 0.0625, 0.5568], ["O", 0.6958, 0.2746, 0.7071], ["Ti", 0.3499, 0.971, 0.9175], ["Ti", 0.6612, 0.2097, 0.5545], ["Ti", 0.3797, 0.3352, 0.9021], ["Sc", 0.1083, 0.5046, 0.9188], ["O", 0.7262, 0.0518, 0.8611], ["O", 0.693, 0.98, 0.6656], ["O", 0.1667, 0.5201, 0.642], ["O", 0.38, 0.652, 0.7317], ["O", 0.8402, 0.5376, 0.7325], ["O", 0.3131, 0.4523, 0.5751], ["Sc", 0.1568, 0.04, 0.8132], ["O", 0.6157, 0.1372, 0.4923], ["Ti", 0.3648, 0.5616, 0.6152]]}, "structure_after_r2scan": {"lattice_angstrom": [[11.347, 0.0, 0.0], [0.0, 11.347, 0.0], [0.0, 0.0, 30.753]], "sites_fractional": [["Al", 0.988, 0.9835, 0.4555], ["Ga", 0.2845, 0.2779, 0.4613], ["Al", 0.0048, 0.5298, 0.4629], ["Ga", 0.1925, 0.7521, 0.4689], ["Al", 0.5055, 0.0294, 0.4724], ["Ga", 0.707, 0.2363, 0.458], ["Al", 0.4921, 0.4931, 0.4681], ["Ga", 0.7855, 0.7685, 0.4637], ["As", 0.1261, 0.3819, 0.4216], ["As", 0.3811, 0.1277, 0.4162], ["As", 0.1236, 0.8785, 0.4096], ["As", 0.3643, 0.6367, 0.4268], ["As", 0.6114, 0.3826, 0.4127], ["As", 0.8651, 0.1305, 0.418], ["As", 0.6227, 0.8795, 0.4259], ["As", 0.8738, 0.6291, 0.4114], ["Al", 0.0007, 0.2536, 0.3723], ["Ga", 0.2552, 0.0044, 0.3683], ["Al", 0.9994, 0.75, 0.3664], ["Ga", 0.2522, 0.5057, 0.3733], ["Al", 0.4987, 0.2497, 0.3674], ["Ga", 0.745, 0.9978, 0.3718], ["Al", 0.4975, 0.7519, 0.3755], ["Ga", 0.7487, 0.4999, 0.3682], ["As", 0.1246, 0.125, 0.3229], ["As", 0.3754, 0.375, 0.3229], ["As", 0.1246, 0.625, 0.3229], ["As", 0.3754, 0.875, 0.3229], ["As", 0.6246, 0.125, 0.3229], ["As", 0.8754, 0.375, 0.3229], ["As", 0.6246, 0.625, 0.3229], ["As", 0.8754, 0.875, 0.3229], ["Al", 0.0, 0.0, 0.2767], ["Ga", 0.25, 0.25, 0.2767], ["Al", 0.0, 0.5, 0.2767], ["Ga", 0.25, 0.75, 0.2767], ["Al", 0.5, 0.0, 0.2767], ["Ga", 0.75, 0.25, 0.2767], ["Al", 0.5, 0.5, 0.2767], ["Ga", 0.75, 0.75, 0.2767], ["As", 0.1246, 0.375, 0.2306], ["As", 0.3754, 0.125, 0.2306], ["As", 0.1246, 0.875, 0.2306], ["As", 0.3754, 0.625, 0.2306], ["As", 0.6246, 0.375, 0.2306], ["As", 0.8754, 0.125, 0.2306], ["As", 0.6246, 0.875, 0.2306], ["As", 0.8754, 0.625, 0.2306], ["Al", 0.0, 0.25, 0.1845], ["Ga", 0.25, 0.0, 0.1845], ["Al", 0.0, 0.75, 0.1845], ["Ga", 0.25, 0.5, 0.1845], ["Al", 0.5, 0.25, 0.1845], ["Ga", 0.75, 0.0, 0.1845], ["Al", 0.5, 0.75, 0.1845], ["Ga", 0.75, 0.5, 0.1845], ["As", 0.1246, 0.125, 0.1384], ["As", 0.3754, 0.375, 0.1384], ["As", 0.1246, 0.625, 0.1384], ["As", 0.3754, 0.875, 0.1384], ["As", 0.6246, 0.125, 0.1384], ["As", 0.8754, 0.375, 0.1384], ["As", 0.6246, 0.625, 0.1384], ["As", 0.8754, 0.875, 0.1384], ["Al", 0.0026, 0.0008, 0.0904], ["Ga", 0.2518, 0.2481, 0.0902], ["Al", 0.007, 0.4943, 0.0916], ["Ga", 0.2553, 0.7429, 0.0918], ["Al", 0.5062, 0.9971, 0.0898], ["Ga", 0.7561, 0.2383, 0.0893], ["Al", 0.5022, 0.5005, 0.092], ["Ga", 0.7483, 0.746, 0.093], ["As", 0.1318, 0.3762, 0.0405], ["As", 0.3861, 0.1298, 0.0433], ["As", 0.1276, 0.8672, 0.046], ["As", 0.3907, 0.6312, 0.043], ["As", 0.6154, 0.3628, 0.0471], ["As", 0.8876, 0.1172, 0.037], ["As", 0.6253, 0.8597, 0.043], ["As", 0.8742, 0.6189, 0.0493], ["Al", 0.9794, 0.2865, 0.9915], ["Ga", 0.2701, 0.9828, 0.0055], ["Al", 0.9911, 0.7487, 0.0029], ["Ga", 0.2901, 0.4859, 0.9985], ["Al", 0.4893, 0.27, 0.9908], ["Ga", 0.7824, 0.9466, 0.9992], ["Al", 0.4849, 0.7703, 0.9875], ["Ga", 0.757, 0.4762, 0.0081], ["Ti", 0.6308, 0.5752, 0.9066], ["O", 0.1461, 0.5778, 0.8613], ["O", 0.6962, 0.503, 0.95], ["O", 0.123, 0.1486, 0.7517], ["O", 0.569, 0.8734, 0.7434], ["Ti", 0.091, 0.6683, 0.6433], ["O", 0.3908, 0.6708, 0.8354], ["O", 0.5166, 0.6803, 0.9406], ["Sc", 0.2384, 0.2889, 0.79], ["O", 0.9524, 0.7786, 0.8818], ["Sc", 0.9543, 0.6682, 0.7432], ["O", 0.2663, 0.9884, 0.8624], ["Sc", 0.1411, 0.1888, 0.9053], ["O", 0.331, 0.1809, 0.9031], ["O", 0.4616, 0.8927, 0.6408], ["O", 0.8565, 0.3723, 0.9816], ["O", 0.4088, 0.9787, 0.5131], ["O", 0.2554, 0.5709, 0.9482], ["O", 0.9062, 0.8731, 0.4819], ["O", 0.7974, 0.6893, 0.5185], ["Sc", 0.9813, 0.766, 0.5341], ["Ti", 0.8695, 0.1268, 0.8736], ["Sc", 0.0373, 0.1289, 0.6958], ["Ti", 0.8774, 0.9555, 0.7697], ["O", 0.52, 0.3244, 0.5638], ["O", 0.0402, 0.7114, 0.5926], ["O", 0.7964, 0.7593, 0.7213], ["O", 0.7148, 0.3272, 0.5098], ["O", 0.7272, 0.5099, 0.5725], ["O", 0.5142, 0.447, 0.7586], ["O", 0.4897, 0.0284, 0.898], ["O", 0.4699, 0.9203, 0.8225], ["O", 0.1542, 0.7788, 0.6875], ["O", 0.8991, 0.2769, 0.8535], ["O", 0.7074, 0.4845, 0.6648], ["Ti", 0.8548, 0.2548, 0.6092], ["O", 0.7419, 0.6902, 0.8935], ["O", 0.475, 0.4971, 0.8868], ["Sc", 0.4075, 0.1195, 0.8426], ["O", 0.7843, 0.1976, 0.9185], ["Ti", 0.4783, 0.5509, 0.7141], ["O", 0.8143, 0.1615, 0.5591], ["O", 0.7423, 0.8558, 0.8002], ["O", 0.5034, 0.5942, 0.589], ["O", 0.9469, 0.0626, 0.8079], ["O", 0.0041, 0.0747, 0.8953], ["Sc", 0.3642, 0.6412, 0.9044], ["O", 0.7195, 0.467, 0.8622], ["O", 0.9051, 0.467, 0.4982], ["O", 0.3927, 0.3866, 0.4891], ["O", 0.4846, 0.0931, 0.7076], ["Ti", 0.53, 0.9475, 0.6914], ["O", 0.1625, 0.8482, 0.5179], ["O", 0.0574, 0.0575, 0.4979], ["O", 0.6051, 0.5596, 0.4996], ["O", 0.3896, 0.8903, 0.9748], ["O", 0.3355, 0.8134, 0.8974], ["Ti", 0.3475, 0.8318, 0.8355], ["O", 0.2311, 0.8478, 0.7906], ["O", 0.9477, 0.646, 0.6739], ["O", 0.3394, 0.8943, 0.7138], ["O", 0.3019, 0.0953, 0.7919], ["Sc", 0.2837, 0.8765, 0.6495], ["O", 0.1396, 0.2005, 0.8381], ["O", 0.2808, 0.7034, 0.623], ["O", 0.3246, 0.2306, 0.6005], ["Ti", 0.7558, 0.4834, 0.5152], ["O", 0.9077, 0.2359, 0.7249], ["Ti", 0.3607, 0.3216, 0.5509], ["Sc", 0.7725, 0.1062, 0.699], ["Sc", 0.9608, 0.2515, 0.7909], ["O", 0.7381, 0.7175, 0.6265], ["O", 0.1238, 0.2472, 0.6535], ["Sc", 0.4729, 0.9521, 0.575], ["O", 0.1023, 0.0919, 0.579], ["O", 0.2227, 0.3754, 0.9004], ["O", 0.8746, 0.8209, 0.9743], ["Sc", 0.6272, 0.9989, 0.8064], ["Ti", 0.7713, 0.6304, 0.6755], ["O", 0.6158, 0.8452, 0.5672], ["Ti", 0.1302, 0.5332, 0.8056], ["Ti", 0.8973, 0.6955, 0.924], ["O", 0.0333, 0.6599, 0.9594], ["O", 0.5538, 0.2246, 0.9426], ["O", 0.9249, 0.5322, 0.9072], ["O", 0.582, 0.0842, 0.5803], ["Ti", 0.6675, 0.7509, 0.7551], ["O", 0.6979, 0.2893, 0.6093], ["O", 0.9538, 0.814, 0.7838], ["O", 0.3847, 0.3702, 0.9696], ["O", 0.0727, 0.3872, 0.7881], ["Sc", 0.8388, 0.375, 0.9113], ["Sc", 0.3052, 0.0901, 0.7274], ["O", 0.8004, 0.3573, 0.7787], ["O", 0.6854, 0.996, 0.9551], ["Ti", 0.6392, 0.0996, 0.9177], ["Sc", 0.8436, 0.7415, 0.8339], ["Sc", 0.4347, 0.4901, 0.8193], ["O", 0.4418, 0.4893, 0.6597], ["O", 0.3946, 0.3141, 0.839], ["Sc", 0.5237, 0.2501, 0.7461], ["O", 0.2743, 0.2077, 0.5166], ["O", 0.9278, 0.9958, 0.7157], ["Sc", 0.6027, 0.4413, 0.6134], ["Sc", 0.6464, 0.6739, 0.5584], ["O", 0.6055, 0.6498, 0.7093], ["O", 0.1265, 0.6429, 0.7596], ["O", 0.2207, 0.0384, 0.9511], ["O", 0.2027, 0.0434, 0.6709], ["Ti", 0.7798, 0.4976, 0.8066], ["O", 0.3492, 0.2622, 0.7379], ["O", 0.0727, 0.65, 0.4884], ["O", 0.9072, 0.3714, 0.66], ["O", 0.5417, 0.1541, 0.7993], ["Ti", 0.2149, 0.1293, 0.6177], ["O", 0.0319, 0.3047, 0.9379], ["O", 0.9879, 0.3308, 0.5852], ["O", 0.2942, 0.9853, 0.5926], ["O", 0.9177, 0.5853, 0.809], ["O", 0.8871, 0.133, 0.6447], ["O", 0.2763, 0.471, 0.7953], ["O", 0.6841, 0.6321, 0.7985], ["Ti", 0.0528, 0.3815, 0.6347], ["Sc", 0.7431, 0.8903, 0.6094], ["O", 0.7407, 0.05, 0.7586], ["Ti", 0.2484, 0.7657, 0.7383], ["O", 0.8902, 0.9034, 0.5732], ["Sc", 0.222, 0.0159, 0.5281], ["Ti", 0.8062, 0.372, 0.7134], ["Sc", 0.9508, 0.0536, 0.55], ["O", 0.6799, 0.2685, 0.7078], ["Ti", 0.343, 0.9733, 0.9181], ["Ti", 0.6444, 0.2077, 0.5544], ["Ti", 0.3698, 0.3354, 0.9035], ["Sc", 0.1014, 0.5113, 0.9195], ["O", 0.7179, 0.0504, 0.8617], ["O", 0.6792, 0.9745, 0.6663], ["O", 0.1442, 0.5149, 0.6414], ["O", 0.3651, 0.6511, 0.732], ["O", 0.8302, 0.5312, 0.7311], ["O", 0.3025, 0.4606, 0.5728], ["Sc", 0.1432, 0.038, 0.8151], ["O", 0.6085, 0.1351, 0.4927], ["Ti", 0.3585, 0.5666, 0.6125]]}, "definitions": "The barrier for holes is the channel's valence edge less the insulator's, and that for electrons is the insulator's conduction edge less the channel's. By our own rule, the glass's valence edge passes over one filled level for every 20 anions, which in oxides usually puts it 0.2 to 0.7 eV under the highest, and with nitrogen can put it further. Its conduction edge passes over up to as many empty levels that are spread over fewer than ten atoms.", "run_times": ["r²SCAN and HSE06 on the channel's crystal in our DFT code (8 atoms): 41 s on 16 vCPUs (AMD EPYC).", "melt, quench and vibrations of the glass with PET-MAD, 6 runs (110 atoms): 2,311 to 3,301 s each on 4 vCPUs (AMD EPYC).", "r²SCAN relaxation of the glass in our DFT code, 6 runs (110 atoms): 186 to 826 s each on 16 vCPUs (AMD EPYC, Intel Xeon).", "levels of the glass in our DFT code, once with HSE06 and twice with dielectric-dependent PBE0, 6 runs (110 atoms): 238 to 871 s each on 16 vCPUs (AMD EPYC, Intel Xeon).", "melt and quench of the insulator on the channel with PET-MAD, 10 runs (232 atoms): 546 to 1,466 s each on 16 vCPUs (AMD EPYC, Intel Xeon).", "r²SCAN relaxation of the stack in our DFT code, 10 runs (232 atoms): 196 to 830 s each on 16 vCPUs (AMD EPYC, Intel Xeon)."]}